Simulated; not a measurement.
{"formula": "La3BiO3", "space_group": "C2/m", "property": "surface energy and band edges", "of": {"face": "(0 1 0)", "termination": "La3BiO3, with La3BiO3 at 2.08 Å beneath it as cut"}, "method": {"name": "r²SCAN on a slab, with HSE06 for the band edges that are marked so", "program": "dft", "known_error": "In our tests on ten faces, ionisation energies were on average 0.4 eV off in HSE06 and 0.8 in r²SCAN, and up to 1.1 and 1.7 too low (MgO), and seven faces' affinities 0.3 and 0.4 eV off on average, and up to 0.9 and 1.2; the surface energy is untested."}, "notes": ["The band edges are the crystal's own, and leave out the face's states in the gap.", "The cut breaks 10.6 La–Bi (3.40 to 3.64 Å) and 7.9 La–O (2.40 to 2.41 Å) bonds per nm², for the two new faces together.", "The slab is bare and stoichiometric. A learned potential (PET-OMat) chose its cut and starting positions, from which r²SCAN relaxed it, with its middle held. A reconstruction may have been missed.", "The remaining notes are on the crystal's structure and ground state.", "With spin–orbit coupling a gap in r²SCAN is usually too narrow, so it needn't be nearer the real one than the gap without."], "caution": "Some of these results are doubtful; see the notes after them.", "values": {"surface_energy_J_per_m2": 1.01, "ionisation_energy_eV": 2.52, "electron_affinity_eV": 1.7, "ionisation_energy_hse06_eV": 2.63, "electron_affinity_hse06_eV": 1.56, "gap_at_face_eV": 0.36, "empty_surface_states_below_conduction_bottom_eV": 0.47, "tensile_surface_stress_averaged_over_directions_N_per_m": -0.2, "outer_atoms_move_out_from_slab_middle_A": {"La": -0.15, "O": {"least": -0.35, "greatest": -0.18}, "Bi": 0.01}}, "structure": {"cell": {"a": 13.943, "b": 4.163, "c": 12.409, "beta": 118.79}, "sites": [["La", "4i", 0.1207, 0, 0.4427], ["La", "4i", 0.1285, 0, 0.9021], ["La", "4i", 0.3492, 0, 0.7954], ["Bi", "4i", 0.3768, 0, 0.3171], ["O", "4i", 0.0631, 0, 0.2009], ["O", "4i", 0.3105, 0, 0.5898], ["O", "4i", 0.341, 0, 0.9888]], "relaxed_in": "r²SCAN", "starting_structure": "a guess, made by putting other elements into another crystal's structure, and relaxing or resizing it with learned potentials", "slab": {"atoms": 112, "thickness_A": 16.7, "surface_cell": {"a": 12.41, "b": 13.48, "gamma": 65.0}}}, "ground_state": {"method": "r²SCAN", "program": "dft", "energy_above_hull_meV_per_atom": 0, "magnetic_order": "none"}, "notes_on_the_results": {"notes": ["The gap at the face isn't converged with thickness: a thinner slab's is at most 0.03 eV.", "HSE06 was run on a mesh that is coarse for a slab with no gap, so its band edges are less sure.", "The values leave out spin–orbit coupling, which takes the crystal's gap from 0.83 to 0.68 eV, and can move both band edges.", "The remaining notes are on the crystal's structure and ground state.", "At its size, the gap in r²SCAN is typically 20 to 40% too narrow, by our tests, and can be under half the real one."]}, "run_times": {"this_property": ["The learned potential PET-OMat, first guess at the structure, which DFT may not use (14 atoms): 15 s on 4 vCPUs (AMD EPYC).", "The learned potential PET-OMat, screening and relaxations of candidate slabs, 3 runs (at most 128 atoms): from 56 s (1 face) to 5.2 min (16 faces) on 16 vCPUs, summing to 7.2 min.", "r²SCAN relaxation in a fixed cell, 8 runs (cell with vacuum): from 40 s (28 atoms, 12 k-points, 7 steps) to 5.9 min (112 atoms, 9 k-points, 8 steps) on 16 vCPUs (AMD EPYC), summing to 18 min.", "r²SCAN single point, 10 runs: from 20 s (28 atoms, 21 k-points, cell with vacuum) to 6.3 min (112 atoms, 25 k-points, cell with vacuum) on 16 vCPUs (AMD EPYC), summing to 20 min.", "r²SCAN single point, 2 runs: 37 s (14 atoms, 126 k-points) and 44 s (28 atoms, 8 k-points, cell with vacuum) on 4 vCPUs (AMD EPYC).", "r²SCAN single point with band energies, 2 runs (cell with vacuum): 56 s (42 atoms, 21 k-points, bands at 21 k-points) and 8.1 min (112 atoms, 25 k-points, bands at 14 k-points) on 16 vCPUs (AMD EPYC).", "r²SCAN single point with band energies, 2 runs (14 atoms, bands at 1 k-point): 18 s (81 k-points) and 19 s (54 k-points) on 4 vCPUs (AMD EPYC).", "HSE06 single point with band energies (14 atoms, 54 k-points, bands at 3 k-points): 46 s on 16 vCPUs (AMD EPYC).", "HSE06 single point, 2 runs (cell with vacuum): 29 min (28 atoms, 8 k-points) and 90 min (56 atoms, 5 k-points) on 16 vCPUs (AMD EPYC).", "HSE06 single point (70 atoms, 4 k-points, cell with vacuum): 3.8 h on 32 vCPUs (Intel Xeon).", "Together these used 168 vCPU-hours.", "These runs were for 3 cuts of its faces together."]}}